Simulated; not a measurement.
{"formula": "TiAu6Al", "space_group": "C2/m", "property": "electric field gradients and quadrupole couplings", "method": {"name": "r²SCAN", "program": "dft", "known_error": "These runs use the DFT code's usual PAW data, as the ground state did."}, "notes": ["The gradients are for atoms at rest. Vzz is the tensor's principal value of largest size. A coupling is the size of eQVzz/h, for the isotope's tabulated quadrupole moment Q (Stone, IAEA, INDC(NDS)-0833, 2021). A site's number counts its element's sites in the structure's order.", "Spin–orbit coupling is left out, which can move the gradients at and beside Au. In our tests it moved some heavy elements' by next to nothing, and Bi's in Bi₂Se₃ by over half.", "The gradients are those of the magnetic state, whose order, uneven filling of the orbitals or slight distortion can give a site a gradient or an asymmetry that the structure's symmetry forbids. Where it makes a site's atoms differ, the largest is given. An NQR line leaves out the hyperfine field of that order, which would split it."], "caution": "Some of these results are doubtful; see the notes after them.", "values": {"sites": {"Ti": {"Vzz_1e21_V_per_m2": 2.02, "asymmetry": 0.53, "isotope": "49Ti", "quadrupole_coupling_size_MHz": 12.0, "highest_NQR_line_MHz": 2.5}, "Au1": {"Vzz_1e21_V_per_m2": 8.3, "asymmetry": 0.45, "Vzz_axis": "at 68° to its shortest bond (to Al)", "isotope": "197Au", "quadrupole_coupling_size_MHz": 110, "highest_NQR_line_MHz": 56.7}, "Au2": {"Vzz_1e21_V_per_m2": 3.73, "asymmetry": 0.37, "Vzz_axis": "at 39° to its shortest bond (to Ti)", "isotope": "197Au", "quadrupole_coupling_size_MHz": 49.3, "highest_NQR_line_MHz": 25.2}, "Au3": {"Vzz_1e21_V_per_m2": 4.1, "asymmetry": 0.66, "Vzz_axis": "at 48° to its shortest bond (to Al)", "isotope": "197Au", "quadrupole_coupling_size_MHz": 54.3, "highest_NQR_line_MHz": 29.0}, "Al": {"Vzz_1e21_V_per_m2": 1.25, "asymmetry": 0.98, "isotope": "27Al", "quadrupole_coupling_size_MHz": 4.44, "highest_NQR_line_MHz": 1.18}}}, "structure": {"cell": {"a": 9.032, "b": 4.208, "c": 7.822, "beta": 115.17}, "sites": [["Ti", "2a", 0, 0, 0], ["Au", "4i", 0.2342, 0, 0.3708], ["Au", "4i", 0.2512, 0, 0.8733], ["Au", "4i", 0.4944, 0, 0.2539], ["Al", "2c", 0, 0, 0.5]], "relaxed_in": "r²SCAN", "starting_structure": "a calculated one from the Alexandria database"}, "ground_state": {"method": "r²SCAN", "program": "dft", "energy_above_hull_meV_per_atom": 57, "magnetic_order": "antiferromagnetic", "kind_of_order_is_decided_in_this_method": false}, "notes_on_the_results": {"notes": ["By Löwdin's projections in the DFT code, Au1's d orbitals hold 9.68 electrons, and dxy + dx²−y² − (dxz + dyz)/2 − dz² is +0.02, with z along the axis of Vzz; Au2's d orbitals hold 9.66 electrons, and dxy + dx²−y² − (dxz + dyz)/2 − dz² is 0.00, with z along the axis of Vzz; Au3's d orbitals hold 9.68 electrons, and dxy + dx²−y² − (dxz + dyz)/2 − dz² is +0.01, with z along the axis of Vzz. These counts move charge from anions to cations, so they compare only between sites with like neighbours, and to about 0.03 electron. A positive imbalance makes Vzz more positive, but uneven p orbitals, which aren't counted, often outweigh it.", "The gradient at Au1, Au2 and Au3 is less sure than the known error says. Those of linear gold(I) were 11 to 38% too small, and those of square-planar gold(III) up to 1.9 mm/s off, most of all where the measured one is near zero.", "At Ti and Al, a coarser mesh of k-points may change the gradient by up to a quarter, or by 0.04 × 10²¹ V/m² where it is small.", "Where the asymmetry is near 1, Vzz's sign and axis say little.", "The remaining notes are on the crystal's structure and ground state.", "The magnetic order is undecided, since the lowest states are too close to rank with confidence. Only some starts reach its moments, and DFT often gives such a metal moments that the real one lacks, so this one's may not be real."]}, "run_times": {"this_property": ["r²SCAN single point with electric field gradients (16 atoms, 756 k-points, spin-polarised): 16 min on 16 vCPUs (Intel Xeon).", "r²SCAN single point with electric field gradients on a coarser k-mesh as a check (16 atoms, 360 k-points, spin-polarised): 3.6 min on 16 vCPUs (Intel Xeon).", "r²SCAN single point (16 atoms, 360 k-points, spin-polarised): 4.7 min on 16 vCPUs (AMD EPYC).", "Together these used 6.6 vCPU-hours."]}}